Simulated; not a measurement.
{"formula": "MgUCl6", "space_group": "C2/m", "property": "band gap", "method": {"name": "HSE06, without phonons or spin–orbit coupling", "program": "dft", "known_error": "We have no test on such magnets, and in our tests on four magnetic dioxides of actinides HSE06 missed the measured gap by 0.3 eV on average."}, "notes": ["HSE06 with spin–orbit coupling isn't set up here for magnets.", "Spin–orbit coupling, which is left out, splits a partly filled f shell, and may change this gap markedly.", "Coordinates of k are in the reciprocal axes of the conventional cell.", "The remaining notes are on the crystal's structure and ground state.", "A partly filled 5f shell has several states in r²SCAN, and a calculation can end in one that is up to 0.1 eV per atom above the lowest, with another gap and another ranking of the magnetic orders. In our tests against measurement, r²SCAN bound uranium's fluorides and chlorides too strongly, by 0.06 to 0.24 eV per atom, and most at its highest valences.", "The ground state's moments on uranium are the spins alone, without the orbital moments that spin–orbit coupling brings. The real moments on uranium, and their order, may be quite different, or they may vanish.", "r²SCAN puts the filled 5f levels of uranium too high and the empty ones too low, so the real gap may be much wider than r²SCAN's, as it was by 1.5 to 2 eV in our tests of three dioxides.", "r²SCAN+rVV10 can choose the wrong magnetic order, or give one to a crystal that really has none."], "caution": "Some of these results are doubtful; see the notes after them.", "structure": {"cell": {"a": 6.419, "b": 10.882, "c": 6.355, "beta": 107.05}, "sites": [["Mg", "2a", 0, 0, 0], ["U", "2d", 0, 0.5, 0.5], ["Cl", "4i", 0.249, 0, 0.756], ["Cl", "8j", 0.2327, 0.1587, 0.2396]], "relaxed_in": "r²SCAN+rVV10", "starting_structure": "a calculated one from the Alexandria database"}, "values": {"band_gap_eV": 3.16, "gap_type": "direct", "valence_top_at": "zone-boundary point k = (0.5, 0.5, 0)", "conduction_bottom_at": "zone-boundary point k = (0.5, 0.5, 0)", "least_direct_gap_eV": 3.16, "band_gap_with_spin_orbit_eV": null}, "ground_state": {"method": "r²SCAN+rVV10", "program": "dft", "energy_above_hull_meV_per_atom": 57, "band_gap_eV": 1.05, "magnetic_order": "ferromagnetic", "kind_of_order_is_decided_in_this_method": false}, "notes_on_the_results": {"notes": ["Both edges belong to the majority spin.", "The valence bands are as high at a point near k = (0.55, 0, −0.12), to within 0.01 eV.", "HSE06's state is the lower of two that were found with the d or f orbitals filled differently, by 4 meV per atom.", "The remaining notes are on the crystal's structure and ground state.", "The magnetic order is undecided, since the lowest states are too close to rank with confidence.", "The gap depends on the order: in r²SCAN+rVV10 and on the same k-points, another state, with opposed spins and no net moment, has a gap that is 0.06 eV wider."]}, "run_times": {"this_property": ["HSE06 single point with band energies, 2 runs (8 atoms, 36 k-points, bands at 5 k-points, spin-polarised): 1.9 to 6.2 min each on 16 vCPUs (Intel Xeon).", "PBEsol+U single point, 2 runs (8 atoms, 18 k-points, spin-polarised): 7 to 12 s each on 4 vCPUs (Intel Xeon).", "PBEsol+U search for the lowest filling of the orbitals (8 atoms, 18 k-points, spin-polarised, light settings): 78 s on 4 vCPUs (Intel Xeon).", "Together these used 2.3 vCPU-hours."]}}